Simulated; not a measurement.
{"property": "capture of carriers at a defect's level", "host": "β-Si₃N₄", "formula": "Si3N4", "space_group": "P6_3/m", "defect": "Ti on a site of Si next to a vacancy of Si", "symbol": "Ti_Si–v_Si", "level": "(-2/-3)", "method": "Every value is calculated by DFT, and not measured, in our plane-wave PAW DFT code. Each is under its method's name: the screened hybrid HSE06; DD-r²SCAN, which is r²SCAN with a share of 1/ε∞ = 0.248 of unscreened exact exchange; the middle-range hybrid HISS; or plain r²SCAN, whose gap is too narrow. The cell has 168 sites, on r²SCAN's lattice, with one mean-value k-point and smooth cutoffs centred on 480 eV (HSE06 and HISS) and 510 eV (DD-r²SCAN and r²SCAN). Each charge's start came from a search of many sites, shapes and spins in r²SCAN and HSE06, on an earlier build, or from further HSE06 relaxations that bettered it. HSE06 relaxed those starts. To find two states that a downhill path joins, one charge's structure is then given the other charge and relaxed. Each method relaxed both states at those spins, and followed each along the line through the minima, with closed shells kept unpolarised. Lower electronic states were searched for at both minima's structures, and not at the other points. The points take a looser SCF tolerance than the default, which moved a test's energy by under 0.2 meV. Where the carrier leaves its orbital on the defect, the difference of the two curves is extended as a straight line. Levels have Kumagai and Oba's correction (Phys. Rev. B 89, 195205), and count from that method's own band edges. The ions beyond the cell are added, as a second vibration that a point charge displaces, to the relaxation energies, Huang–Rhys factors, light, barriers and cross-sections. Cross-sections follow Alkauskas, Yan and Van de Walle (Phys. Rev. B 90, 075202), on each method's anharmonic curves. All take HSE06's electron–phonon coupling with the bands within 26 meV of the edge, uncorrected for the cell's charge, and a point charge's Sommerfeld factor at HSE06's harmonic mean mass. That analysis is by our own code. There is no spin–orbit coupling, dispersion term, vibrational entropy or narrowing of the gap by vibrations.", "lab_check": {"result": "This kind missed most of the marks that were set before it was compared with measurements. Only its levels passed. The figures are HSE06's, mostly for Si, Ge and GaN, and no gate oxide or silicon nitride was checked.", "levels": "Passed in HSE06 and DD-r²SCAN, and missed in the other two. 55 of 57 were found, and missed by 0.13 eV on average (10% of the gap), and by up to 0.67. DD-r²SCAN's missed by 0.13, HISS's by 0.18 and r²SCAN's by 0.28. Differences within a host missed by 0.14 eV, which is 90% of their mean size, though those over 0.2 eV had the right sign in 93% of pairs. The only three in oxides (Ga₂O₃ and ZnO) were all about 0.4 eV too shallow (34 to 71% of their depth). HSE06's gaps of GaN and AlN are 8% too narrow, and the other hybrids' 5 to 16% too wide. Oxides' gaps may be further off.", "relaxation_energies": "Missed. 20 were too large by 0.17 eV on average (53% of the measured mean), as an offset and not a factor, and the other hybrids' were larger still. In GaN about 0.07 eV of that comes from how the measured ones are defined. Changes within a host were good to 28%, and those over 0.1 eV had the right sign in 96% of pairs. Ten phonon energies were 37% too low, largely as they leave out the ions beyond the cell.", "light": "Missed. All 16 energies were too low, by 0.45 eV on average (17%; DD-r²SCAN's missed by 12% and HISS's by 11%) and by up to 1.3 in ZnO, though changes over 0.2 eV within a host all had the right sign. Ten widths in GaN were within 11% on average, but their order was unreliable.", "cross_sections": "Missed badly. 30 of 44 got a value. The 16 that release under three times their relaxation energy were off by a median factor of 10, and by up to 10⁵. The other 14 were off by a median factor of about 6,000, and by up to 10¹⁰ or more, nearly all too low, as were all 7 at attractive centres.", "barriers": "Missed. The cross-sections' own had a value for only 11, which missed by 0.02 eV on average, or as much as their size. Of the 16 classical barriers on the curves, 8 were under 0.1 eV, and the rest were 0.12 to 2.3 eV. So a high barrier or a small cross-section here doesn't show that the real capture is slow."}, "known_error": "A random sample, of 69 levels of 25 defects, was repeated in HSE06 in a cell about twice as large, at one k-point. In gaps over 2 eV the levels moved by 0.3% of the gap on average, the relaxation energies by 1.5% of their mean and the barriers by 5% of theirs. In narrower gaps those were 1.3%, 7% and 27%, the last mostly in a few cases. Cross-sections typically moved under twofold, but at worst by over 10⁵ (in Ge). By the later, fuller set of those repeats, about one in nine distances between the minima, and one in seven Huang–Rhys factors, moved by 10% or more. Searching 26 crossings in all coordinates changed their barriers by about 20% of their mean, and lowered 5 by over 0.1 eV. In a small cell, VASP's HSE06 repeated 172 sums of the two relaxation energies to 0.3% of their mean in the wider gaps, and to 0.5% in the narrower. In one more it ended in another electronic state, and was 55% higher. A barrier that rests on an extended curve is rough. Searching 61 defects again, with three times the random moves, found a lower state at 7 of their 183 stable charges (4%).", "definitions": "Q is the mass-weighted distance along the straight line from the higher charge's minimum (x = 0) to the lower's (x = 1). A charge's relaxation energy is its energy at the other's structure above its own minimum. Its phonon energy is from the cell's curvature along Q about that minimum, and its Huang–Rhys factor counts the phonons in its relaxation. A barrier on the curves is the least classical energy at which the two states meet, with the carrier at its band's edge. Tunnelling or a crossing off the line can make a real activation energy far lower, and a repulsive centre's field adds to it. Marcus's is (released − λ)²/4λ, for the mean relaxation energy λ, where the two are within twofold. A capture is inverted if it releases more than the final charge's relaxation energy. Light's energies are vertical ones, between the level and that band's edge. They're given where they lie in the gap and both charges keep the carrier on the defect, and don't show that it glows. A width is at half height, for a Gaussian. It takes one vibration along the line for all those in the cell, and so is narrower than they would give wherever soft and stiff ones both take part. A cross-section is for direct capture by many phonons alone, into one final structure, and is the coefficient over √(3kT/m), with the density-of-states mass. It leaves out capture through excited or hydrogen-like states, other vibrations, Auger capture and light, so a real one can be far larger. The carrier is taken to be in its band, though many oxides trap holes by themselves. A host's atom between the sites, with an empty site beside it, has sometimes just swung aside by about 1 Å, with its bonds whole. A small v is a vacancy.", "notes_with_values_in_HSE06_unless_they_name_another_method": ["Some of these results are doubtful; see the notes after them."], "band_gap_eV": {"HSE06": 5.77, "DD-r²SCAN": 6.95, "HISS": 6.62, "r²SCAN": 4.99}, "level_above_valence_band_eV": {"HSE06": 3.92, "DD-r²SCAN": 4.32, "HISS": 4.1, "r²SCAN": 3.48}, "distance_between_the_minima_u½Å": {"HSE06": 1.99, "DD-r²SCAN": 2.03, "HISS": 2.05, "r²SCAN": 1.84}, "longest_move_of_an_atom_Å": {"HSE06": 0.22, "DD-r²SCAN": 0.23, "HISS": 0.23, "r²SCAN": 0.2}, "part_of_each_relaxation_energy_from_ions_beyond_the_cell_eV": 0.21, "states": [{"charge": -2, "net_spin_μB": 0, "structure_in_HSE06": "One N lies between the sites, with 1 N at 1.47 Å, 1 Si at 1.76 Å and 1 Ti at 1.83 Å. One Ti lies 0.96 Å from a 4-fold site of Si, with 5 N at 1.83 to 2.63 Å. A 4-fold site of Si is empty, 2.86 Å from the N and 2.22 Å from the Ti. A 3-fold site of N is empty, 1.14 Å from the N and 1.51 Å from the Ti. The two empty sites are 1.73 Å apart. Those two atoms are 1.83 Å apart.", "relaxation_energy_eV": {"HSE06": 0.76, "DD-r²SCAN": 0.82, "HISS": 0.87, "r²SCAN": 0.68}, "phonon_energy_meV": {"HSE06": 36, "DD-r²SCAN": 37, "HISS": 38, "r²SCAN": 35}, "Huang_Rhys_factor": {"HSE06": 17.0, "DD-r²SCAN": 18.0, "HISS": 19.0, "r²SCAN": 15.0}}, {"charge": -3, "net_spin_μB": 1, "structure_in_HSE06": "One N lies between the sites, with 1 N at 1.47 Å, 1 Si at 1.74 Å and 1 Ti at 1.88 Å. One Ti lies between the sites, with 4 N at 1.88 to 2.02 Å. A 4-fold site of Si is empty, 1.35 Å from the N and 1.14 Å from the Ti. A 4-fold site of Si is empty, 2.92 Å from the N and 2.00 Å from the Ti. A 3-fold site of N is empty, 1.20 Å from the N and 1.39 Å from the Ti. Those two atoms are 1.88 Å apart.", "relaxation_energy_eV": {"HSE06": 0.77, "DD-r²SCAN": 0.81, "HISS": 0.86, "r²SCAN": 0.69}, "phonon_energy_meV": {"HSE06": 34, "DD-r²SCAN": 35, "HISS": 36, "r²SCAN": 34}, "Huang_Rhys_factor": {"HSE06": 18.0, "DD-r²SCAN": 19.0, "HISS": 20.0, "r²SCAN": 16.0}}], "electron_capture": {"reaction": "Ti_Si–v_Si(-2) + e⁻ → Ti_Si–v_Si(-3)", "centre": "repulsive", "energy_released_eV": {"HSE06": 1.85, "DD-r²SCAN": 2.63, "HISS": 2.53, "r²SCAN": 1.51}, "Marcus's_barrier_eV": {"HSE06": 0.38, "DD-r²SCAN": 1.01, "HISS": 0.8, "r²SCAN": 0.25}, "emitted_light_eV": {"HSE06": 1.08, "DD-r²SCAN": 1.82, "HISS": 1.67, "r²SCAN": 0.82}, "its_width_at_0_K_eV": {"HSE06": 0.51, "DD-r²SCAN": 0.51, "HISS": 0.53, "r²SCAN": 0.49}, "absorbed_light_that_frees_the_carrier_eV": {"HSE06": 2.61, "DD-r²SCAN": 3.45, "HISS": 3.39, "r²SCAN": 2.18}, "doubts_on_the_cross_section": "With the coupling at Ti_Si–v_Si(-2) instead, HSE06 gives 2.2e-23 cm². A point charge overstates the repulsion of so heavy or weakly screened a carrier.", "direct_multiphonon_cross_section_at_300_K_cm²": {"HSE06": 3.4e-22, "DD-r²SCAN": "under 1e-24", "HISS": "under 1e-24", "r²SCAN": 3.6e-21}, "in_HSE06": {"coupling_eV_per_u½Å": 0.062, "coupling_taken_at": "Ti_Si–v_Si(-3)", "Sommerfeld_factor_at_300_K": 1.1e-05, "coefficient_at_300_K_cm³_per_s": 4.6e-15, "cross_section_cm²": {"150 K": 4.8e-24, "450 K": 4e-21}, "its_activation_energy_near_300_K_eV": 0.16}}, "hole_capture": {"reaction": "Ti_Si–v_Si(-3) + h⁺ → Ti_Si–v_Si(-2)", "centre": "attractive", "energy_released_eV": {"HSE06": 3.92, "DD-r²SCAN": 4.32, "HISS": 4.1, "r²SCAN": 3.48}, "barrier_on_the_curves_eV": {"HSE06": "over 2.5", "DD-r²SCAN": "over 2.5", "HISS": "over 2.5", "r²SCAN": "over 2.5"}, "Marcus's_barrier_eV": {"HSE06": "over 2.5", "DD-r²SCAN": "over 2.5", "HISS": "over 2.5", "r²SCAN": "over 2.5"}, "emitted_light_eV": {"HSE06": 3.16, "DD-r²SCAN": 3.5, "HISS": 3.23, "r²SCAN": 2.81}, "its_width_at_0_K_eV": {"HSE06": 0.5, "DD-r²SCAN": 0.51, "HISS": 0.52, "r²SCAN": 0.48}, "absorbed_light_that_frees_the_carrier_eV": {"HSE06": 4.69, "DD-r²SCAN": 5.13, "HISS": 4.96, "r²SCAN": 4.17}, "doubts_on_the_cross_section": "In HSE06 the capture releases over three times its relaxation energy, where one vibration gives far too little, and other routes usually take over. An attractive centre often captures much faster through its hydrogen-like states.", "direct_multiphonon_cross_section_at_300_K_cm²": {"HSE06": "under 1e-24", "DD-r²SCAN": "under 1e-24", "HISS": "under 1e-24", "r²SCAN": "under 1e-24"}, "in_HSE06": {"coupling_eV_per_u½Å": 0.0077, "coupling_taken_at": "Ti_Si–v_Si(-2)", "Sommerfeld_factor_at_300_K": 62.0}}, "agreement_between_methods": {"the_level_lies": {"in the gap's upper half": "HSE06, DD-r²SCAN, HISS and r²SCAN"}, "the_lower_barrier_on_the_curves_is": {"the electron's": "HSE06, DD-r²SCAN, HISS and r²SCAN"}, "the_electron's_capture_is": {"inverted": "HSE06, DD-r²SCAN, HISS and r²SCAN"}, "the_hole's_capture_is": {"inverted": "HSE06, DD-r²SCAN, HISS and r²SCAN"}, "range_of_λ_among_the_hybrids_as_percent_of_its_mean": 12}, "atoms_in_HSE06": {"orbital_that_takes_the_carrier": "By Löwdin's projections at x = 0.5 and one k-point, which can make like atoms differ, it has 84% on Ti1 (mostly d), and 1% on the half of the atoms that is furthest from the defect.", "bonds_and_near_distances_that_change_most_Å_from_-2_to_-3": ["N2–Ti1 2.628 → 2.839", "N1–N3 3.595 → 3.790", "N7–Ti1 1.899 → 2.011", "N6–Ti1 1.898 → 2.010", "N1–N5 3.861 → 3.913", "N1–N4 3.858 → 3.908", "N1–Ti1 1.829 → 1.877", "Si3–N7 1.713 → 1.674", "N6–Si2 1.712 → 1.674"], "columns": "atom | place at x = 0, in Å from the defect's middle | move to x = 1, in Å | moments at x = 0 and 1, in μB | Bader charges likewise", "nearest_atoms": ["N1 | 1.20 -0.57 0.00 | 0.03 -0.06 0.00 | 0.00 0.01 | -1.24 -1.33", "Ti1 | -0.60 -0.92 0.00 | -0.05 0.21 0.00 | 0.00 0.82 | 2.15 1.90", "N2 | 1.84 -1.90 0.00 | 0.07 -0.05 0.00 | 0.00 0.02 | -1.58 -1.65", "Si1 | 2.22 0.86 0.00 | -0.02 -0.06 0.00 | 0.00 0.01 | 3.17 3.16", "N3 | -2.35 0.01 0.00 | -0.14 0.11 0.00 | 0.00 0.00 | -2.19 -2.27", "N4 | -0.89 2.27 -1.55 | 0.01 -0.01 0.00 | 0.00 0.00 | -2.31 -2.31", "N5 | -0.89 2.27 1.56 | 0.01 -0.01 0.00 | 0.00 0.00 | -2.31 -2.31", "N6 | -0.78 -1.98 1.56 | 0.00 0.04 0.02 | 0.00 0.02 | -2.14 -2.25", "N7 | -0.78 -1.98 -1.56 | 0.00 0.04 -0.02 | 0.00 0.02 | -2.14 -2.25", "Si2 | 0.15 -1.48 2.91 | 0.00 0.00 -0.02 | 0.00 0.01 | 3.19 3.19", "Si3 | 0.15 -1.48 -2.91 | 0.00 0.00 0.02 | 0.00 0.01 | 3.19 3.19"]}, "curves_in_HSE06": {"columns": "x | Q in u½Å | the cell's energy in eV above its own minimum, of Ti_Si–v_Si(-2) | of Ti_Si–v_Si(-3). Brackets mark a point that the curve leaves out, as one charge's electrons are changing their state there or before it, and a dash one that wasn't obtained.", "points": ["-1.98 | -3.92 | 2.606 | (5.101)", "-1.47 | -2.92 | 1.408 | (3.518)", "-0.98 | -1.95 | 0.611 | 2.246", "-0.49 | -0.97 | 0.149 | 1.260", "0.00 | 0.00 | 0.000 | 0.561", "0.25 | 0.50 | 0.037 | 0.314", "0.50 | 0.99 | 0.144 | 0.139", "0.75 | 1.49 | 0.319 | 0.034", "1.00 | 1.99 | 0.556 | 0.000", "1.50 | 2.99 | 1.211 | 0.138", "2.05 | 4.08 | 2.175 | 0.595", "2.62 | 5.21 | 3.420 | 1.392", "3.23 | 6.42 | 5.006 | 2.586"]}, "host_crystal": {"primitive_cell_Å": ["0.0000 0.0000 -2.9061", "3.8027 -6.5865 0.0000", "-7.6055 0.0000 0.0000"], "supercell_matrix": [[0, 2, 1], [0, 1, -1], [-4, -1, 0]], "nearest_image_Å": 13.2, "means_over_directions_in_r²SCAN": {"optical_permittivity": 4.02, "static_permittivity": 7.75, "mean_longitudinal_optical_phonon_meV": 130}, "masses_of_one_band_and_valley_in_HSE06": {"electron": {"density_of_states": 0.71, "harmonic_mean": 0.47}, "hole": {"density_of_states": 1.0, "harmonic_mean": 0.96}}}, "notes_on_the_results": {"notes_with_values_in_HSE06_unless_they_name_another_method": ["This Ti_Si–v_Si(-3) lies 0.95 eV above the lowest that was found at that charge, and so is metastable. The level between the two charges' lowest states is at 2.97 eV from the valence band's edge.", "In Ti_Si–v_Si(-3), Ti has left its site.", "Ti_Si–v_Si(-3) is never the lowest charge (a negative U), by at least 0.21 eV: -2 and -4 are equal at 2.77 eV from the valence band's edge."]}, "run_times": ["HSE06 relaxation and search for lower electronic states in our DFT code, 4 runs (167 atoms): 22 to 80 s each on one H100.", "HSE06 in our DFT code: both charges' relaxations, the points of both curves, and the searches for lower electronic states (167 atoms): 146 s on one H100.", "HSE06 relaxation of the perfect supercell, and band edges in the primitive cell, in our DFT code (168 atoms): 27 s on one H200.", "HSE06 electron–phonon couplings with the band edges in our DFT code (167 atoms): 114 s on one H100.", "DD-r²SCAN in our DFT code: both charges' relaxations, the points of both curves, and the searches for lower electronic states (167 atoms): 195 s on one H100.", "DD-r²SCAN relaxation of the perfect supercell, and band edges in the primitive cell, in our DFT code (168 atoms): 17 s on one H200.", "HISS in our DFT code: both charges' relaxations, the points of both curves, and the searches for lower electronic states (167 atoms): 192 s on one H100.", "HISS relaxation of the perfect supercell, and band edges in the primitive cell, in our DFT code (168 atoms): 37 s on one H200.", "r²SCAN in our DFT code: both charges' relaxations, the points of both curves, and the searches for lower electronic states (167 atoms): 609 s on 32 vCPUs (AMD EPYC 9755).", "r²SCAN relaxation of the perfect supercell, and band edges in the primitive cell, in our DFT code (168 atoms): 12 s on 32 vCPUs (AMD EPYC)."]}